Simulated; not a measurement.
{"formula": "Li2BeCl4", "space_group": "Pnma", "property": "refractive index and optical absorption", "method": {"name": "r²SCAN by independent particles, moved to HSE06's gap, without excitons, local fields, phonons or spin–orbit coupling", "program": "dft", "known_error": "In our tests on 54 crystals with direct gaps over 1.2 eV, it missed the refractive index measured below the gap by 3% on average, while Abbe numbers were about a quarter too high, and absorption near the edge was often only half the measured."}, "notes": ["The onsets rest on HSE06's gap, which is too narrow in such halides, and leave out excitons, which lower a real edge and so take back part of that error. In our tests on five, that gap lay from 1.5 eV under the measured edge of absorption to 0.3 above it.", "The remaining notes are on the crystal's structure and ground state.", "The gap of a halide in r²SCAN is typically 25 to 35% too narrow, by our tests."], "values": {"refractive_index_at_long_wavelengths": 1.69, "electronic_permittivity": 2.86, "refractive_index_at_589_nm": 1.71, "refractive_index_at_589_nm_by_polarisation": {"along a": 1.71, "along b": 1.71, "along c": 1.72}, "birefringence_at_long_wavelengths": 0.009, "birefringence_at_589_nm": 0.009, "abbe_number": 54, "onset_of_direct_absorption_at_1_per_μm_eV": 7.93, "onset_above_band_gap_eV": 0.1, "onset_of_direct_absorption_at_10_per_μm_eV": 8.39, "direct_absorption_at_589_nm_per_μm": 0, "efficiency_of_an_ideal_solar_cell_0.5_μm_thick_by_direct_absorption_percent": 0.0}, "structure": {"cell": {"a": 12.469, "b": 7.301, "c": 5.792}, "sites": [["Li", "4a", 0, 0, 0], ["Li", "4c", 0.2317, 0.25, 0.4904], ["Be", "4c", 0.4114, 0.25, 0.8967], ["Cl", "4c", 0.0633, 0.25, 0.7389], ["Cl", "4c", 0.4096, 0.25, 0.2426], ["Cl", "8d", 0.1633, 0.5269, 0.2571]], "relaxed_in": "r²SCAN", "starting_structure": "a calculated one from the Materials Cloud three-dimensional crystals database, as copied in the data set Massive Atomic Diversity"}, "ground_state": {"method": "r²SCAN", "program": "dft", "energy_above_hull_meV_per_atom": 0, "magnetic_order": "none"}, "notes_on_the_results": {"notes": ["Every transition is moved up by 0.62 eV, which makes the least direct gap 7.82 eV, as in HSE06. That is also its band gap.", "The transition across r²SCAN's least direct gap, at Γ, is forbidden or nearly so: its Kane energy 2|p|²/m is under 0.01 eV. The first transition at that point whose mean Kane energy is 1 eV or more lies 0.09 eV higher.", "Some polarisation reaches 1 per μm at 7.90 eV, and at 8.01 eV all of them do, a spread of 0.10 eV. By axis, it is first reached at 7.92 eV along a, 7.90 eV along b and 8.01 eV along c.", "Up to 15 eV, the mean ε₂, smoothed, has a peak of 6.4 at 11.1 eV."]}, "run_times": {"this_property": ["HSE06 single point with band energies (28 atoms, 18 k-points, bands at 6 k-points): 28 s on 16 vCPUs (AMD EPYC).", "r²SCAN single point with independent-particle optics, 2 runs (28 atoms, 36 k-points): 51 s (1 k-point for the optics, 74 empty bands) and 7.5 min (119 empty bands) on 4 vCPUs (AMD EPYC).", "Together these used 41 vCPU-minutes."]}}